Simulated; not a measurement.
{"material": "amorphous Si₄O₅N₂", "defect": "interstitial Ni", "method": "These results are calculated by density functional theory, in the hybrid HSE06 unless a key names another functional. The film is modelled by 6 periodic cells, with no surface, which were chosen from 32 for a low energy, a wide gap and few dangling bonds. First learned NEP potentials quenched them from the melt at about 4 K/ps and a chosen density, with springs against gas molecules, and the learned PET-MAD-S 1.6 annealed those. r²SCAN then aged each by keeping whichever of over 100 local disturbances lowered it, and r²SCAN+rVV10 relaxed it to zero stress. Plain r²SCAN then relaxed its atoms once more. Each site is a random hollow of a cell. The film only relaxes about the defect, and isn't melted or annealed with it, so an impurity that was there during growth may be bonded otherwise. The search can move the defect by a bond or more, and to another place at each charge. Our plane-wave PAW DFT code relaxed each charge at fixed volume and spin, first in r²SCAN (500 eV) from distorted starts and from the neighbouring charges' structures, and then in HSE06 (450 eV) from the best of those, at the k-point (¼, ¼, ¼), with Γ too for the band edges. Spin–orbit coupling and zero-point motion are left out. Charged cells have Kumagai and Oba's correction, and vertical levels that of Gake et al., both in our own code, with the film's dielectric constants from perturbation theory in r²SCAN, at Γ in one to three of its cells.", "known_error": "In our tests, mostly on vacancies, H and main-group guests in oxides and nitrides, a site's thermodynamic level in HSE06 moved by 0.05 eV in VASP at the same structures (root mean square), by 0.2 in a cell four times as large, and by 0.2 with 60% more starts, which moved a mean of six sites by 0.1. Most hardly moved, and a few by 1 eV or more. Those starts moved HSE06's vertical levels by 0.4 eV, and formation energies in both HSE06 and r²SCAN by 0.2, apart from two sites in Si₃N₄. Where we compared them, HSE06's gaps of such cells lay from about 1.5 eV under measured ones (SiO₂ and AlN) to about 1 over (Nb₂O₅), so whether a level near an edge is in a real film's gap isn't settled.", "check_against_measurements": "We found no measured level of an identified defect in an amorphous nitride. In HSE06, eleven vertical levels in amorphous oxides were 0.9 eV from measured absorption, photoemission and detrapping energies (root mean square), which misses our bar of 0.6, though an absorption also has the attraction that these leave out. The error in a change was 1.2 eV, against 2.1 for predicting none. HSE06's thermodynamic levels in two silicate glasses failed against redox potentials in melts: under 80% of pairs were in order, and changes were worse than predicting none. A melt compensates each charge and these cells don't, and the errors follow the defect's charge, by about 1 eV for each unit.", "warnings": ["Some of these results are doubtful; see the notes after them."], "definitions": "A level is the Fermi level at which two relaxed charges are equal in energy, whatever barrier lies between them. A vertical level keeps the atoms of its first charge, and has no attraction between electron and hole. Each method's edges are its own highest filled and lowest empty levels of the same cell with nothing added. They can be tail states, and they and the film's own traps can lie on the miscoordinated atoms that a fast quench leaves. U is the level at which a charge gains an electron less that at which it loses one. It is given only at sites where every carrier is on or beside the defect, and the spin on the Ni changes in both steps with no bond between anions made or broken, so its mean needn't be the difference of the mean levels. A carrier counts as spread if under about half of it lies in a sphere of 15 atoms' volume. So small a cell can't hold a shallow, hydrogen-like state. A state with no unpaired electron is spin-restricted. Each method has its own state of each charge, which is the lowest that it found, except that one with a spread carrier has to be 0.7 eV lower to count, and one with a carrier trapped elsewhere 0.5 eV. Charges that weren't tried can be lower, as the film itself can trap further carriers. A bond is any contact within 0.45 Å of the covalent radii's sum that no third atom bridges at over 80°. Formation energies have the Fermi level at the method's own valence edge, and exchange atoms with fcc Ni. They leave out what the glass itself gained, where undoing the defect shows a gain. If the Ni held all the change, its formal valence would be the charge. An atom's spin or share is that in its Voronoi cell.", "charges_tried": ["+2", "+1", "0"], "charges_left_out_as_too_large_for_the_cell": ["+4", "+3"], "site": "3 of 6", "place_angstrom": [5.28, 3.16, 5.48], "the_host_cells_atoms_by_number_of_bonds_in_r2scan": {"N": {"2": 1, "3": 19}, "O": {"2": 49, "3": 1}, "Si": {"4": 40}}, "structure_before_relaxing_made_from_the_r2scan_host": {"lattice_angstrom": [[11.6, 0.267, -0.137], [0.267, 11.379, 0.111], [-0.137, 0.111, 11.269]], "positions_angstrom": {"N1": [10.66, 8.31, 9.76], "N2": [6.32, 10.65, 8.86], "N3": [9.03, 11.58, 1.66], "N4": [0.38, 2.73, 5.43], "N5": [5.75, 4.04, 0.46], "N6": [9.39, 2.13, 3.01], "N7": [0.46, 5.58, 5.05], "N8": [8.71, 9.1, 3.46], "N9": [8.63, 5.84, 7.69], "N10": [0.14, 0.65, 1.58], "N11": [6.67, 2.21, 2.33], "N12": [10.75, 4.31, 6.97], "N13": [6.75, 9.85, 6.01], "N14": [4.08, 11.04, 10.7], "N15": [3.14, 1.03, 8.37], "N16": [11.04, 7.17, 7.24], "N17": [11.23, 8.55, 4.75], "N18": [7.51, 11.49, 4.0], "N19": [1.23, 5.93, 2.29], "N20": [3.11, 2.29, 5.88], "O21": [8.53, 3.52, 9.01], "O22": [10.58, 6.41, 0.52], "O23": [11.06, 1.41, 7.45], "O24": [10.73, 4.4, 2.2], "O25": [3.9, 9.74, 8.29], "O26": [10.17, 6.84, 2.97], "O27": [8.75, 8.47, 7.62], "O28": [2.94, 11.08, 1.73], "O29": [3.9, 3.63, 8.17], "O30": [2.16, 3.85, 3.79], "O31": [10.66, 10.77, 3.22], "O32": [3.96, 5.94, 7.03], "O33": [4.07, 2.56, 1.99], "O34": [8.33, 3.08, 0.31], "O35": [1.47, 10.13, 3.6], "O36": [3.3, 7.2, 0.8], "O37": [1.34, 1.04, 10.48], "O38": [1.55, 10.59, 7.69], "O39": [4.62, 1.1, 4.02], "O40": [4.81, 9.13, 1.45], "O41": [5.85, 6.69, 0.59], "O42": [3.05, 4.59, 0.67], "O43": [1.83, 1.27, 3.64], "O44": [1.87, 7.54, 6.35], "O45": [5.56, 0.97, 6.52], "O46": [10.76, 10.06, 7.71], "O47": [6.25, 8.66, 4.02], "O48": [3.63, 11.07, 6.06], "O49": [3.56, 2.44, 10.71], "O50": [9.65, 4.41, 4.5], "O51": [1.16, 6.38, 10.83], "O52": [8.02, 4.45, 2.36], "O53": [11.61, 11.2, 5.51], "O54": [8.81, 10.16, 10.03], "O55": [7.75, 1.23, 9.98], "O56": [11.31, 10.87, 10.62], "O57": [6.25, 4.62, 7.84], "O58": [5.22, 0.18, 1.65], "O59": [1.4, 2.96, 7.97], "O60": [4.95, 8.57, 10.26], "O61": [7.26, 5.57, 10.06], "O62": [10.77, 5.58, 9.39], "O63": [6.6, 7.23, 6.44], "O64": [3.04, 6.22, 4.48], "O65": [4.67, 5.67, 9.63], "O66": [4.3, 8.2, 5.75], "O67": [10.1, 9.19, 1.02], "O68": [8.22, 11.56, 7.68], "O69": [10.29, 2.01, 10.48], "O70": [8.93, 7.15, 5.3], "Si71": [2.94, 1.07, 10.08], "Si72": [4.12, 3.39, 0.61], "Si73": [5.16, 1.51, 2.57], "Si74": [10.22, 0.91, 2.2], "Si75": [3.32, 6.95, 5.93], "Si76": [3.11, 10.95, 7.59], "Si77": [11.1, 5.98, 1.97], "Si78": [7.33, 9.91, 4.32], "Si79": [1.48, 0.11, 2.59], "Si80": [4.7, 5.01, 8.13], "Si81": [7.89, 1.13, 2.8], "Si82": [7.65, 4.85, 8.64], "Si83": [8.73, 2.47, 10.25], "Si84": [4.25, 1.02, 5.56], "Si85": [11.66, 11.25, 7.12], "Si86": [5.82, 5.58, 10.8], "Si87": [10.34, 5.67, 7.84], "Si88": [4.74, 7.85, 0.46], "Si89": [5.88, 8.44, 5.6], "Si90": [10.32, 8.54, 8.07], "Si91": [9.41, 10.02, 2.23], "Si92": [8.19, 7.19, 6.76], "Si93": [10.2, 9.68, 10.7], "Si94": [9.71, 7.88, 4.1], "Si95": [9.41, 3.85, 3.0], "Si96": [1.88, 2.52, 4.67], "Si97": [2.24, 5.98, 0.85], "Si98": [0.07, 2.6, 7.14], "Si99": [2.92, 2.53, 7.57], "Si100": [11.06, 4.46, 5.28], "Si101": [11.49, 0.99, 10.96], "Si102": [11.18, 6.78, 10.39], "Si103": [7.14, 3.5, 1.34], "Si104": [1.76, 5.41, 3.88], "Si105": [6.72, 11.09, 7.17], "Si106": [0.36, 7.08, 5.94], "Si107": [4.88, 10.02, 9.55], "Si108": [7.88, 11.23, 9.26], "Si109": [11.73, 10.12, 4.33], "Si110": [4.36, 10.63, 1.11], "Ni111": [5.28, 3.16, 5.48]}}, "gap_in_hse06_ev": 5.06, "gap_in_r2scan_ev": 4.09, "levels": [{"charges": "+2/+1", "above_valence_edge_in_hse06_ev": 0.74, "below_conduction_edge_in_hse06_ev": 4.32, "above_valence_edge_in_r2scan_ev": 0.2}, {"charges": "+1/0", "above_valence_edge_in_hse06_ev": 3.36, "below_conduction_edge_in_hse06_ev": 1.7, "above_valence_edge_in_r2scan_ev": 2.11}], "vertical_levels": [{"from_charge": "+2", "to_charge": "+1", "above_valence_edge_in_hse06_ev": 2.02, "below_conduction_edge_in_hse06_ev": 3.04}, {"from_charge": "+1", "to_charge": "+2", "above_valence_edge_in_hse06_ev": -0.7, "below_conduction_edge_in_hse06_ev": 5.76, "notes_on_hse06": ["Here it lies within the valence band."]}, {"from_charge": "0", "to_charge": "+1", "above_valence_edge_in_hse06_ev": 1.98, "below_conduction_edge_in_hse06_ev": 3.08}], "u_by_charge_in_hse06_ev": {"+1": 2.62}, "states_in_hse06": [{"charge": "+2", "unpaired_electrons": 2, "carriers": "on or beside the defect", "lowest_of_the_charges_tried_at_fermi_levels": "below 0.74 eV", "formation_energy_in_r2scan_ev": 0.49, "correction_included_in_hse06_ev": 1.63, "bonds_of_the_added_Ni": "N at 1.95, N at 2.04, O at 2.06 Å", "atoms_with_most_spin": [{"atom": "Ni111", "spin": 1.72}], "unpaired_electrons_tried_in_either_method": [0, 2], "starts": {"HSE06": 1, "r²SCAN": 20}, "largest_force_ev_per_angstrom": 0.019, "relaxed_positions_of_atoms_that_moved_over_0.15_angstrom": {"N2": [6.22, 10.92, 9.12], "N3": [8.89, 11.58, 1.87], "N11": [6.65, 2.18, 2.51], "N18": [7.69, 11.51, 4.44], "O21": [8.61, 3.66, 9.09], "O29": [4.09, 3.47, 8.09], "O34": [8.22, 2.87, 0.33], "O45": [5.64, 1.1, 6.37], "O48": [3.77, 11.03, 6.12], "O54": [8.87, 10.26, 9.79], "O55": [7.77, 1.33, 9.61], "O67": [9.95, 9.26, 0.9], "O68": [8.19, 11.61, 7.41], "Si78": [7.36, 9.76, 4.28], "Si81": [7.91, 1.18, 3.03], "Si105": [7.19, 11.42, 6.15], "Si108": [7.86, 11.25, 9.02], "Ni111": [5.3, 1.27, 8.4]}}, {"charge": "+1", "unpaired_electrons": 1, "carriers": "on or beside the defect", "lowest_of_the_charges_tried_at_fermi_levels": "above 0.74 eV and below 3.36 eV", "formation_energy_in_r2scan_ev": 0.69, "correction_included_in_hse06_ev": 0.51, "bonds_of_the_added_Ni": "N at 1.94, O at 1.98 Å", "atoms_with_most_spin": [{"atom": "Ni111", "spin": 0.96}], "other_minima": [{"uncorrected_energy_over_this_in_hse06_ev": 0.15, "unpaired_electrons": 1}], "unpaired_electrons_tried_in_either_method": [1, 3], "starts": {"HSE06": 2, "r²SCAN": 19}, "largest_force_ev_per_angstrom": 0.033, "relaxed_positions_of_atoms_that_moved_over_0.15_angstrom": {"N18": [7.77, 11.58, 4.23], "Ni111": [8.48, 0.72, 5.71]}}, {"charge": "0", "unpaired_electrons": 0, "carriers": "on or beside the defect", "lowest_of_the_charges_tried_at_fermi_levels": "above 3.36 eV", "formation_energy_in_r2scan_ev": 2.8, "bonds_of_the_added_Ni": "N at 1.87, O at 1.96, Si at 2.22 Å", "other_minima": [{"uncorrected_energy_over_this_in_hse06_ev": -0.03, "unpaired_electrons": 2, "carriers": "some trapped elsewhere in the film"}], "unpaired_electrons_tried_in_either_method": [0, 2], "starts": {"HSE06": 2, "r²SCAN": 26}, "largest_force_ev_per_angstrom": 0.03, "relaxed_positions_of_atoms_that_moved_over_0.15_angstrom": {"N13": [6.6, 9.85, 6.06], "N18": [7.62, 11.54, 4.1], "O45": [5.44, 1.03, 6.62], "Ni111": [8.14, 0.38, 5.67]}}], "notes_on_the_results": {"warnings": ["HSE06 often shares a hole between two O in silica, as at five of our six sites of Al there, where spin resonance finds it on one."]}}